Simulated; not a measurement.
{"formula": "Sc2Pd2BiSb", "space_group": "Pm", "property": "Mössbauer parameters", "of": {"nucleus": "121Sb"}, "method": {"name": "r²SCAN", "program": "dft", "known_error": "In our tests its isomer shifts missed 16 measured ones by 0.5 mm/s on average, and its quadrupole couplings missed 83 measured ones of various elements, three of them Sb's, by 10% in the median."}, "notes": ["The parameters are for atoms at rest. Velocities are for the γ ray of 37.13 keV. The coupling is eQVzz, for the ground level's tabulated quadrupole moment Q of −543 mb (Stone, IAEA, INDC(NDS)-0833, 2021). A site's number counts its element's sites in the structure's order.", "The isomer shift is against InSb, from the density at the nucleus by a straight line that is fitted to the measured shifts of 16 sites. In our tests that line put InSb itself at +0.47 mm/s, and not at zero. How well it ranks similar crystals hasn't been tested.", "Spin–orbit coupling is left out, which can move the gradients at and beside Bi and Sb. In our tests it moved some heavy elements' by next to nothing, and Bi's in Bi₂Se₃ by over half.", "Where the asymmetry is near 1, the signs and Vzz's axis say little.", "The remaining notes are on the crystal's structure and ground state.", "The ground state's band edges weren't searched for again with spin–orbit coupling, so its gap with that may be too wide. The ground state's two gaps alone don't show whether spin–orbit coupling has inverted the bands.", "Without spin–orbit coupling, the gap in r²SCAN of a compound of Pb, Bi or Po can be far wider than the real one, as it is in PbTe and Bi₂Te₃."], "values": {"sites": {"Sb1": {"isomer_shift_mm_per_s": 2.02, "quadrupole_coupling_mm_per_s": 0.33, "Vzz_1e21_V_per_m2": -0.74, "asymmetry": 0.4, "Vzz_axis": "at 42° to its shortest bond (to Pd)"}, "Sb2": {"isomer_shift_mm_per_s": 2.03, "quadrupole_coupling_mm_per_s": 0.44, "Vzz_1e21_V_per_m2": -1.01, "asymmetry": 0.22, "Vzz_axis": "at 49° to its shortest bond (to Pd)"}, "Sb3": {"isomer_shift_mm_per_s": 2.02, "quadrupole_coupling_mm_per_s": -0.35, "Vzz_1e21_V_per_m2": 0.8, "asymmetry": 0.64, "Vzz_axis": "towards a neighbouring Pd"}, "Sb4": {"isomer_shift_mm_per_s": 2.02, "quadrupole_coupling_mm_per_s": -0.21, "Vzz_1e21_V_per_m2": 0.49, "asymmetry": 0.94, "Vzz_axis": "along b"}}, "mean_isomer_shift_mm_per_s": 2.02}, "structure": {"cell": {"a": 11.093, "b": 4.527, "c": 11.1, "beta": 109.48}, "sites": [["Sc", "1a", 0, 0, 0], ["Sc", "1a", 0.2469, 0, 0.751], ["Sc", "1a", 0.4964, 0, 0.4941], ["Sc", "1a", 0.7498, 0, 0.2487], ["Sc", "1b", 0.1231, 0.5, 0.3705], ["Sc", "1b", 0.3723, 0.5, 0.1233], ["Sc", "1b", 0.626, 0.5, 0.8759], ["Sc", "1b", 0.8717, 0.5, 0.6233], ["Pd", "1a", 0.2441, 0, 0.9992], ["Pd", "1a", 0.4985, 0, 0.7486], ["Pd", "1a", 0.7424, 0, 0.4928], ["Pd", "1a", 0.9993, 0, 0.2441], ["Pd", "1b", 0.1223, 0.5, 0.6289], ["Pd", "1b", 0.3721, 0.5, 0.3668], ["Pd", "1b", 0.6293, 0.5, 0.1289], ["Pd", "1b", 0.8788, 0.5, 0.879], ["Bi", "1a", 0.4985, 0, 0.9997], ["Bi", "1a", 0.7491, 0, 0.7482], ["Bi", "1a", 0.9977, 0, 0.4976], ["Bi", "1b", 0.3723, 0.5, 0.6217], ["Sb", "1a", 0.2481, 0, 0.2478], ["Sb", "1b", 0.1237, 0.5, 0.8748], ["Sb", "1b", 0.6223, 0.5, 0.3727], ["Sb", "1b", 0.8745, 0.5, 0.1242]], "relaxed_in": "r²SCAN", "starting_structure": "a calculated one from the Open Quantum Materials Database"}, "ground_state": {"method": "r²SCAN", "program": "dft", "energy_above_hull_meV_per_atom": 1, "magnetic_order": "none"}, "notes_on_the_results": {"notes": ["By Löwdin's projections, Sb1's valence shell holds 1.58 s and 3.92 p electrons, of which the p orbital along the axis of Vzz holds 1.31 electrons, and the two across it 1.31 each on average; Sb2's valence shell holds 1.58 s and 3.92 p electrons, of which the p orbital along the axis of Vzz holds 1.31 electrons, and the two across it 1.30 each on average; Sb3's valence shell holds 1.58 s and 3.92 p electrons, of which the p orbital along the axis of Vzz holds 1.30 electrons, and the two across it 1.31 each on average. These counts move charge from anions to cations, so they compare only between sites with like neighbours, and to about 0.03 electron. In our tests an imbalance of under 0.2 electron followed the gradient poorly. In a few test crystals an s electron was worth about −19 mm/s of shift, and a p electron +1."]}, "run_times": {"this_property": ["r²SCAN single point with electric field gradients (24 atoms, 72 k-points): 26 s on 16 vCPUs (AMD EPYC).", "r²SCAN single point (24 atoms, 72 k-points): 47 s on 16 vCPUs (AMD EPYC).", "Together these used 19 vCPU-minutes."]}}